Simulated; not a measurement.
{"formula": "Nb5RuIr4", "space_group": "P4/mmm", "property": "Mössbauer parameters", "of": {"nucleus": "99Ru"}, "method": {"name": "r²SCAN", "program": "dft", "known_error": "In our tests its isomer shifts missed 11 measured ones by 0.06 mm/s on average, of a range of 1.9."}, "notes": ["The parameters are for atoms at rest. Velocities are for the γ ray of 89.4 keV. The coupling is eQVzz, for the excited level's tabulated quadrupole moment Q of +231 mb (Stone, IAEA, INDC(NDS)-0833, 2021).", "The isomer shift is against Ru metal, from the density at the nucleus by a straight line that is fitted to the measured shifts of 11 sites. Four of those are complex ions, which we calculated in salts of our own choice. We haven't compared this nucleus's calculated couplings with measured ones.", "Spin–orbit coupling is left out, which can move the gradients at and beside Ir. In our tests it moved some heavy elements' by next to nothing, and Bi's in Bi₂Se₃ by over half."], "values": {"sites": {"Ru": {"isomer_shift_mm_per_s": 0.11, "quadrupole_coupling_mm_per_s": 0.62, "Vzz_1e21_V_per_m2": 8.04, "asymmetry": 0, "Vzz_axis": "along c"}}}, "structure": {"cell": {"a": 2.88, "c": 19.075}, "sites": [["Nb", "1a", 0, 0, 0], ["Nb", "2g", 0, 0, 0.2013], ["Nb", "2g", 0, 0, 0.4032], ["Ru", "1d", 0.5, 0.5, 0.5], ["Ir", "2h", 0.5, 0.5, 0.1007], ["Ir", "2h", 0.5, 0.5, 0.3028]], "relaxed_in": "r²SCAN", "starting_structure": "a calculated one from the Alexandria database"}, "ground_state": {"method": "r²SCAN", "program": "dft", "energy_above_hull_meV_per_atom": 59, "magnetic_order": "none"}, "notes_on_the_results": {"notes": ["By Löwdin's projections, Ru's d orbitals hold 7.32 electrons, and dxy + dx²−y² − (dxz + dyz)/2 − dz² is −0.01, with z along the axis of Vzz. These counts move charge from anions to cations, so they compare only between sites with like neighbours, and to about 0.03 electron. A positive imbalance makes Vzz more positive, but uneven p orbitals, which aren't counted, often outweigh it."]}, "run_times": {"this_property": ["r²SCAN single point with electric field gradients (10 atoms, 2,352 k-points): 17 s on 16 vCPUs (AMD EPYC).", "r²SCAN single point with electric field gradients (10 atoms, 1,156 k-points): 40 s on 4 vCPUs (AMD EPYC).", "r²SCAN single point (10 atoms, 576 k-points): 41 s on 4 vCPUs (AMD EPYC).", "Together these used 9.9 vCPU-minutes."]}}